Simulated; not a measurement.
{"formula": "BaTiO3", "space_group": "R3m", "property": "band gap", "method": {"name": "HSE06, without phonons or spin–orbit coupling, but for the values that name the coupling", "program": "dft", "known_error": "In our tests on 25 oxides of early transition metals to which it gave 2 to 4 eV, HSE06 missed the measured gap, mostly an edge of absorption, by 0.4 eV on average, and was usually too wide."}, "notes": ["HSE06's band edges were sought on its k-mesh, at points where the ground state's bands lie at or near their edges, and where its own levels pointed to a narrower gap. So a place that symmetry doesn't fix is usually taken from those bands, and is only rough.", "Coordinates of k are in the reciprocal axes of the conventional cell."], "values": {"band_gap_eV": 3.96, "gap_type": "indirect", "valence_top_at": "zone-boundary point k = (0, 0, 1.5)", "conduction_bottom_at": "Γ", "least_direct_gap_eV": 4.33, "least_direct_gap_at": "near k = (0.07, 0.04, 0.01)", "band_gap_with_spin_orbit_eV": 3.95}, "measured": ["Measured on BaTiO3 (P4mm): band gap 3.3 eV.", "Measured on BaTiO3 (tetragonal, P4mm): band gap 3.3 eV.", "Measured on BaTiO3 (P4mm): band gap 3.1 eV (single crystal).", "Measured on BaTiO3 (tetragonal, P4mm): smallest direct gap 3.13 eV (single crystal, 298 K, from k^2 extrapolation, optical absorption edge)."], "structure": {"cell": {"a": 5.68, "c": 6.994}, "sites": [["Ba", "3a", 0, 0, 0], ["Ti", "3a", 0, 0, 0.4866], ["O", "9b", 0.1635, 0.8365, 0.3496]], "relaxed_in": "r²SCAN", "starting_structure": "a measured one from the Crystallography Open Database"}, "ground_state": {"method": "r²SCAN", "program": "dft", "energy_above_hull_meV_per_atom": 0, "band_gap_eV": 2.87, "magnetic_order": "none"}, "notes_on_the_results": {"notes": ["The gap with spin–orbit coupling is HSE06's, less the 0.01 eV that the coupling takes from the gap in r²SCAN on this structure."]}, "run_times": {"this_property": ["HSE06 single point with band energies (5 atoms, 128 k-points, bands at 2 k-points): 12 s on 16 vCPUs (Intel Xeon).", "r²SCAN+SOC single point with band energies (5 atoms, 128 k-points, with a search for the band edges): 22 s on 4 vCPUs (AMD EPYC).", "Together these used 4.7 vCPU-minutes.", "Of these, the runs added for a study of the band edges with spin–orbit coupling used 88 vCPU-seconds."]}}